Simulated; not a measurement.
{"step": "Ru(chd)(CO)3* + O* → Ru(cyclo[CH2CHCHCHCHCH])(CO)3* + OH*", "abbreviations": {"chd": "1,3-cyclohexadiene, C6H8"}, "face": "Ru(10-11)", "about": "Part of a network of reactions for the thermal atomic layer deposition of Ru on itself. The slab was cut from the crystal at rev-vdW-DF2's lattice (a = 2.711, c = 4.276 Å), and is 6.5 Å thick, with its lowest 50% of atoms held. In rev-vdW-DF2 its surface energy is 10% above that of the lowest face that was tried, (0001). In rev-vdW-DF2's tests of this slab with Cl, CO and an adatom, a finer k-mesh than the energies' moved an energy of adsorption by up to 0.02 eV (1.0%), a wider cell (where the site was the same) by 0.008 eV (0.4%), and more held layers by 0.09 eV (4.8%), where the percentages are of those energies' mean size.", "method": "Plane-wave PAW DFT in our DFT code. rev-vdW-DF2 made the structures and vibrations, from starts that learned potentials proposed, and r²SCAN+rVV10, optB88-vdW and RPBE are single points on those structures. optB88-vdW is close kin to rev-vdW-DF2, so their agreement shows little, and RPBE has no dispersion, so it binds large fragments too weakly. A star marks what is adsorbed. Each fragment is alone in its cell on a clean face, where a film that grows is crowded and rough. Energies are electronic, with no zero-point energy unless they say so. The slab is Ru96, with its lowest 48 atoms held, in a cell of 1.59 nm² by 25 Å, with a dipole correction. Its k-mesh is 2×2 shifted for structures and 2×2 shifted for energies, which are extrapolated from a Gaussian smearing of 0.2 eV. Each energy had a search for lower electronic states. rev-vdW-DF2's also tested for a magnet, and the other methods have spin only where it found one. Wavenumbers are with the slab held still, so by the reduced mass the stretch of a bond to one of its atoms is too low, by up to about half where that atom is much the lighter. Reactants and products are each at their lowest found, and apart, from runs that aren't among those timed here. For a metal complex that any cycle doses, a whole silane, H2, O2, O3 and N2O, that is only among the forms in which it lands from the gas. Atoms count as bonded within 1.22 times the sum of their covalent radii plus 0.1 Å, and hollows of different stacking aren't told apart.", "search": "The learned potential PET-MAD began 18 scans and 40 guesses with the bonds half made, and refined the lowest, which it also tried at 24 other places. Another learned potential climbed from 32 copies of the lowest tops. DFT tried 4 of the lowest paths, and a lower one may exist. Moves between sites and conformers are taken to be faster than the step. One calculator jumped between all these structures, which is the likely cause of any warning on its trajectory's energy.", "known_errors": ["Against 15 barriers of small molecules on Ru, Rh, Ir and NiAl, derived from measurements (three are those of functionals that match molecular beams, one of them RPBE), the mean absolute error was 0.41 eV (46% of the mean size) in rev-vdW-DF2, 0.50 (55%) in r²SCAN+rVV10, 0.35 (39%) in optB88-vdW and 0.16 (18%) in RPBE. On average rev-vdW-DF2 put the 7 from the gas 0.56 eV (77%) too low, the 5 splittings on the surface 0.29 eV (31%) too low and the 3 recombinations 0.28 eV (22%) too high. In rev-vdW-DF2, 29 differences between them of over 0.2 eV (0.87 on average) were 58% off, and 86% had the right sign. So rev-vdW-DF2 missed our pass mark (0.2 eV and 25%, with differences under 50% off and 85% right in sign). RPBE met it. Trends between faces are barely tested. No measured case had a halogen, a precursor or a large ligand, or was on Mo or a silicide.", "In all 26 whole reactions that were checked against tabulated enthalpies (of metal halides, carbonyls and RuO₄), all four methods put the way from the gaseous precursor to the film too far uphill, by a mean 1.6 to 1.9 eV a molecule (47% to 57% of the mean size). Their spread doesn't show this error, and how it's shared among the steps is unknown.", "A random 162 steps were searched again on PET-MAD alone, about three times as hard and from another seed. In rev-vdW-DF2 its top was over 0.1 eV lower (about 14% of a typical barrier) in 24, and that much higher in 11. Only 10 of the lower ones were converged saddles that lead to the products, and those were at most 0.5 eV lower.", "As a test of the program alone, VASP made r²SCAN+rVV10 single points on the same structures for 1099 steps of smaller fragments without spin. Its barriers differed from our DFT code's by a mean 0.004 eV (0.6% of their mean size), and by at most 0.03."], "outcome": "The top is a saddle that was converged on DFT's forces, with a negative curvature along its mode. DFT relaxations from its two sides gave the structures before and after it. Those could stop at 0.05 eV/Å, so either may be a shelf and no true minimum.", "top_above_the_reactants_eV": {"r²SCAN+rVV10": 1.58, "optB88-vdW": 1.62, "RPBE": 1.74}, "reaction_energy_eV": {"rev-vdW-DF2": -0.24, "r²SCAN+rVV10": -0.3, "optB88-vdW": -0.25, "RPBE": -0.14, "range": "0.16 eV, 69% of their mean size (0.06 eV without RPBE)", "signs": "agree"}, "rates": {"about": "By transition-state theory, at kT/h over the highest in free energy of the top and the two sides, with no tunnelling, diffusion or count of equivalent paths. Where two fragments meet, a constant is per site, and is to be multiplied by both coverages. The adsorbate's atoms vibrate harmonically on a rigid slab, with imaginary modes and those under 50 cm⁻¹ raised to that, which understates the entropy of what is loosely bound.", "°C": [200, 300, 400], "forward": {"rev-vdW-DF2_zero_point_change_to_the_top_eV": -0.16, "rev-vdW-DF2_prefactor_over_the_top_at_300_°C_per_s": "3.6e+12", "log10_rate_constant_per_s": {"rev-vdW-DF2": [-2.4, 0.3, 2.1], "r²SCAN+rVV10": [-2.6, 0.1, 2.0], "optB88-vdW": [-3.0, -0.3, 1.7], "RPBE": [-4.4, -1.4, 0.7], "range": [2.0, 1.7, 1.4], "range_without_RPBE": [0.6, 0.6, 0.4]}}, "backward": {"rev-vdW-DF2_zero_point_change_to_the_top_eV": -0.14, "rev-vdW-DF2_prefactor_over_the_top_at_300_°C_per_s": "1.9e+12", "log10_rate_constant_per_s": {"rev-vdW-DF2": [-5.3, -2.3, -0.1], "r²SCAN+rVV10": [-6.2, -3.0, -0.8], "optB88-vdW": [-6.1, -2.9, -0.7], "RPBE": [-6.3, -3.1, -0.8], "range": [1.0, 0.8, 0.7], "range_without_RPBE": [0.9, 0.7, 0.7]}}}, "in_rev-vdW-DF2": {"apart": {"Ru(chd)(CO)3*": "Ru to 4 Ru; C to 1 Ru; C to 2 Ru (×3); H to 1 Ru; O to 1 Ru; O to 2 Ru", "O*": "O to 3 Ru", "Ru(cyclo[CH2CHCHCHCHCH])(CO)3*": "Ru to 4 Ru; C to 1 Ru (×6); O to 1 Ru (×2); C to 2 Ru", "OH*": "O to 3 Ru"}, "along_the_path": {"before": {"eV_against_the_top_on_the_structures_mesh": -1.09, "parting_C8–H10_Å": 1.1, "forming_H10–O22_Å": 2.18, "bonded": "Ru to 4 Ru; C to 2 Ru (×4); H to 1 Ru (×2); O to 1 Ru; O to 2 Ru; O to 3 Ru"}, "top": {"eV_against_the_top_on_the_structures_mesh": 0.0, "parting_C8–H10_Å": 1.53, "forming_H10–O22_Å": 1.15, "bonded": "Ru to 4 Ru; C to 2 Ru (×4); H to 1 Ru (×2); O to 1 Ru; O to 2 Ru; O to 3 Ru"}, "after": {"eV_against_the_top_on_the_structures_mesh": -0.77, "parting_C8–H10_Å": 3.55, "forming_H10–O22_Å": 0.98, "bonded": "Ru to 4 Ru; C to 2 Ru (×3); H to 1 Ru; C to 1 Ru; O to 1 Ru; O to 2 Ru (×2)"}}, "at_the_top": {"bonds_to_the_slab_Å": {"Ru1–Ru(s)": [2.74, 2.77, 2.93, 3.01], "C2–Ru(s)": [2.16, 2.5], "H3–Ru(s)": [2.0], "C14–Ru(s)": [2.22, 2.29], "H15–Ru(s)": [1.9], "C16–Ru(s)": [2.05, 2.31], "O17–Ru(s)": [2.17], "C18–Ru(s)": [2.0, 2.04], "O19–Ru(s)": [2.21, 2.28], "O22–Ru(s)": [2.06, 2.12, 2.17]}, "own_bonds_Å": {"C2–H3": 1.14, "Ru1–C4": 2.37, "C2–C4": 1.46, "Ru1–C6": 2.24, "C4–C6": 1.42, "C6–C8": 1.45, "C8–C11": 1.52, "C2–C14": 1.46, "C11–C14": 1.52, "C14–H15": 1.17, "Ru1–C16": 1.98, "C16–O17": 1.26, "Ru1–C18": 2.15, "C18–O19": 1.31, "Ru1–C20": 1.88, "C20–O21": 1.16, "H10–O22": 1.15}, "bader_charge_e": -1.99, "bader_charges_e": {"Ru1": 0.6, "C2": -0.16, "C4": -0.09, "C6": -0.09, "C8": -0.17, "C11": 0.06, "C14": -0.21, "C16": 0.43, "O17": -1.08, "C18": 0.27, "O19": -1.05, "C20": 0.95, "O21": -1.1, "O22": -0.98}, "work_function_eV": {"clean": 5.2, "with_it": 4.69}, "d_band_centre_of_the_bonded_atoms_when_clean_eV": -1.38, "largest_move_of_a_slab_atom_Å": 0.15, "wavenumbers_cm-1": "1148i 33i 61 69 88 106 126 141 157 158 221 221 287 292 298 308 315 332 337 348 390 422 441 461 463 471 482 514 527 553 561 585 600 748 815 819 838 877 897 923 941 977 1029 1115 1128 1129 1147 1174 1188 1208 1252 1269 1327 1356 1373 1395 1418 1445 1980 2233 2473 2832 2954 3010 3078 3091", "structure_Å": "Ru1 0.00 0.00 2.04; C2 -2.95 -1.17 1.96; H3 -3.54 -2.15 1.97; C4 -1.85 -1.18 2.92; H5 -1.48 -2.15 3.26; C6 -1.54 -0.02 3.67; H7 -1.01 -0.15 4.62; C8 -2.13 1.26 3.35; H9 -1.98 2.02 4.13; H10 -1.70 2.19 2.22; C11 -3.55 1.18 2.80; H12 -3.89 2.14 2.40; H13 -4.24 0.93 3.64; C14 -3.69 0.08 1.76; H15 -4.83 -0.15 1.64; C16 0.89 -1.69 1.52; O17 1.75 -2.41 2.08; C18 1.18 1.58 1.19; O19 2.00 2.52 1.58; C20 1.21 0.17 3.48; O21 1.98 0.29 4.33; O22 -1.72 2.84 1.28; Ru(s) 1.61 0.15 -0.20; Ru(s) -0.11 -1.95 -0.24; Ru(s) -0.44 1.80 0.03; Ru(s) -2.21 -0.27 0.14; Ru(s) -3.90 -2.40 0.01; Ru(s) -4.79 0.16 -0.24; Ru(s) 2.52 -2.38 0.05; Ru(s) 3.35 2.23 -0.23; Ru(s) 1.35 4.00 0.07; Ru(s) -3.02 2.26 -0.29; Ru(s) -1.28 4.32 -0.26"}}, "notes": ["Whatever has over nine atoms other than H is in a wider cell than the rest. Each energy is taken against its own cell's clean slab."], "doubts": ["Some of these results are doubtful; see the notes after them."], "notes_on_the_results": {"doubts": ["Ru(cyclo[CH2CHCHCHCHCH])(CO)3* has a ring that lies on the slab, and holds its Ru by only one carbon, so it's well on the way to splitting."]}, "run_times": ["a search for a fragment's poses with the learned potential PET-MAD (117 atoms): 1,388 s on 16 vCPUs (Intel Xeon).", "a search for a step's saddles with the learned potential PET-MAD (118 atoms): 5,214 s on 16 vCPUs (Intel Xeon).", "rev-vdW-DF2 search for a saddle and its ends in our DFT code, with the learned potential PET-MAD choosing the steps, 2 runs (118 atoms): 1,881 to 4,630 s each on 16 vCPUs (AMD EPYC).", "rev-vdW-DF2 relaxation of a slab in our DFT code (96 atoms): 107 s on 16 vCPUs (Intel Xeon).", "rev-vdW-DF2 single point on a slab in our DFT code, with a search for lower electronic states, 3 runs (96 to 118 atoms): 45 to 766 s each on 16 vCPUs (AMD EPYC, Intel Xeon).", "r²SCAN+rVV10 single point on a slab in our DFT code, with a search for lower electronic states, 2 runs (96 to 118 atoms): 422 to 506 s each on 16 vCPUs (Intel Xeon).", "optB88-vdW single point on a slab in our DFT code, with a search for lower electronic states, 2 runs (96 to 118 atoms): 58 to 100 s each on 16 vCPUs (AMD EPYC, Intel Xeon).", "RPBE single point on a slab in our DFT code, with a search for lower electronic states, 2 runs (96 to 118 atoms): 39 to 91 s each on 16 vCPUs (AMD EPYC).", "searches for saddles and their ends with a learned potential, and not DFT (118 atoms): 26 s on one shared H100.", "rev-vdW-DF2 force constants of an adsorbate by finite differences in our DFT code, 4 runs (118 atoms): 1,167 to 5,133 s each on 16 vCPUs (AMD EPYC, Intel Xeon)."]}